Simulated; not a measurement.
{"fragment": "N", "formula": "N", "face": "NiAl(110)", "about": "Part of a network of reactions for the thermal atomic layer deposition of NiAl on itself. The slab was cut from the crystal at rev-vdW-DF2's lattice (a = 2.881 Å), and is 6.2 Å thick, with its lowest 50% of atoms held and Al and Ni outermost. In rev-vdW-DF2 it had the lowest surface energy of 8 endings of 5 low-index faces that aren't polar, each in its smallest cell, at chemical potentials midway between those of the film's equilibria with its two neighbouring solids. In rev-vdW-DF2's tests of this slab with Cl, CO and an adatom, a finer k-mesh than the energies' moved an energy of adsorption by up to 0.02 eV (1.2%), a wider cell (where the site was the same) by 0.01 eV (1.1%), and more held layers by 0.04 eV (2.9%), where the percentages are of those energies' mean size.", "method": "Plane-wave PAW DFT. rev-vdW-DF2 made the structures and vibrations, from starts that learned potentials proposed, and r²SCAN+rVV10, optB88-vdW and RPBE are single points on those structures. optB88-vdW is close kin to rev-vdW-DF2, so their agreement shows little, and RPBE has no dispersion, so it binds large fragments too weakly. A star marks what is adsorbed. Each fragment is alone in its cell on a clean face, where a film that grows is crowded and rough. Energies are electronic, with no zero-point energy unless they say so. The slab is Al32Ni32, with its lowest 32 atoms held, in a cell of 0.94 nm² by 20 Å, with a dipole correction. Its k-mesh is 2×2 shifted for structures and 3×3 for energies, which are extrapolated from a Gaussian smearing of 0.2 eV. Each energy had a search for lower electronic states. rev-vdW-DF2's also tested for a magnet, and the other methods have spin only where it found one. Free molecules and solids were relaxed in rev-vdW-DF2 too, in cells and meshes of their own, and each method has one cutoff for them and the slab. Atoms count as bonded within 1.22 times the sum of their covalent radii plus 0.1 Å, and hollows of different stacking aren't told apart. Wavenumbers are with the slab held still, so by the reduced mass the stretch of a bond to one of its atoms is too low, by up to about half where that atom is much the lighter.", "search": "The learned potential PET-MAD relaxed 32 starts, which were made by docking it at random sites. Another learned potential relaxed 48 more starts. DFT relaxed 2 of the proposed structures.", "known_errors": ["Against 9 binding energies of H, O and small molecules on Ru, Rh and Ir, derived from measurements, the mean absolute error was 0.33 eV (29% of the mean size) in rev-vdW-DF2, 0.49 (43%) in r²SCAN+rVV10, 0.33 (29%) in optB88-vdW and 0.29 (25%) in RPBE. In rev-vdW-DF2, all of them were too strong. RPBE's error is mostly that of NH₃ and two alkanes, which it binds too weakly or not at all. In rev-vdW-DF2, 7 differences between them of over 0.2 eV (0.61 on average) were 25% off, and 100% had the right sign. So rev-vdW-DF2 missed our pass mark (0.2 eV and 25%, with differences under 50% off and 85% right in sign). Trends between faces are barely tested. No measured case had a halogen, a precursor or a large ligand, or was on Mo or a compound.", "A random 75 early fragments were searched again, about three times as hard and from another seed. In rev-vdW-DF2 that found a state over 0.1 eV lower (3% of a mean formation energy) in 6 of them, by at most 0.8 eV. The larger ones among them had had about 50 to 65 starts on PET-MAD, where later ones have 112."], "formation_energy_eV": {"reaction": "NH3(g) → N* + 1.5 H2(g)", "rev-vdW-DF2": 0.43, "r²SCAN+rVV10": 0.43, "optB88-vdW": 0.32, "RPBE": 0.94, "range": "0.62 eV, 117% of their mean size (0.11 eV without RPBE)", "signs": "agree"}, "in_rev-vdW-DF2": {"bonded": "N to 3 Al and 2 Ni", "bonds_to_the_slab_Å": {"N1–Ni(s)": [1.88, 1.88], "N1–Al(s)": [1.95, 1.95, 2.28]}, "bader_charge_e": -1.93, "work_function_eV": {"clean": 4.89, "with_it": 4.8}, "d_band_centre_of_the_bonded_atoms_when_clean_eV": -1.53, "largest_move_of_a_slab_atom_Å": 0.42, "wavenumbers_cm-1": "251 498 602", "poses_and_their_eV_above_it_on_the_structures_mesh": [["N to 3 Al and 2 Ni", 0.0], ["N to 2 Al and 3 Ni", 0.16]], "structure_Å": "N1 0.00 0.00 0.29; Al(s) 0.00 0.00 -1.99; Al(s) -1.58 1.12 0.04; Al(s) 1.58 -1.12 0.04; Ni(s) 1.06 1.51 -0.08; Ni(s) -1.07 -1.51 -0.08"}, "run_times": ["a search for a fragment's poses with the learned potential PET-MAD (65 atoms): 77 s on 16 vCPUs (AMD EPYC).", "relaxations with a learned potential, and not DFT (65 atoms): 4 s on one shared H100.", "rev-vdW-DF2 relaxation of a slab, 3 runs (64 to 65 atoms): 23 to 41 s each on 16 vCPUs (AMD EPYC).", "rev-vdW-DF2 single point on a slab, with a search for lower electronic states, 3 runs (64 to 65 atoms): 11 to 179 s each on 16 vCPUs (AMD EPYC).", "r²SCAN+rVV10 single point on a slab, with a search for lower electronic states, 2 runs (64 to 65 atoms): 55 to 99 s each on 16 vCPUs (AMD EPYC).", "optB88-vdW single point on a slab, with a search for lower electronic states, 2 runs (64 to 65 atoms): 19 to 33 s each on 16 vCPUs (AMD EPYC).", "RPBE single point on a slab, with a search for lower electronic states, 2 runs (64 to 65 atoms): 16 to 25 s each on 16 vCPUs (AMD EPYC).", "rev-vdW-DF2 force constants of an adsorbate by finite differences in the DFT code (65 atoms): 63 s on 16 vCPUs (AMD EPYC)."]}